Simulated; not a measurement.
{"material": "Al0.75Sc0.25N with Be on 2.08% of the cation sites and O on 2.08% of the anion sites, stress-free", "series": ["Wurtzites with 1 Be on cation sites and 1 O on anion sites, in a cell of 48 formula units, stress-free: the host changes", "Al0.75Sc0.25N with 1 X on cation sites and 1 O on anion sites, in a cell of 48 formula units, stress-free: the element X changes", "Al0.75Sc0.25N with n Be on cation sites and n O on anion sites, in a cell of 48 formula units, stress-free: the number n changes"], "method": "Plane-wave PAW DFT in our DFT code, with static nuclei, in a neutral periodic cell of 48 formula units, Al35Sc12BeN47O. Structures were searched with the learned potential PET-MAD, which also proposed the steps, and relaxed on r²SCAN+rVV10's forces at the k-point (¼, ¼, ¼). Values in r²SCAN, PBEsol and LDA are each relaxed again in that functional, on its own lattice, and HSE06's are single points on the r²SCAN+rVV10 structures. Energies, gaps and charges are taken on four k-points that include Γ, after a search for lower electronic states, which also tries spin in the main method, and in the others if the gap is narrow. A gap is between the last filled and the first empty level there, a defect's included. The smooth cutoff is centred at 570 eV, or 510 eV in HSE06. The cell's size and c/a are free, and it keeps its hexagonal or cubic shape. The cations are in one fixed quasi-random arrangement. Coordinations are Hoppe's effective ones, with their weighted bond lengths. PET-MAD tried each compensating vacancy or guest anion on each site in turn, separately in each stress-free phase. The layered structure is the wurtzite's own cell, relaxed with each column's mean buckling held at zero, so it needn't be a minimum. Rock salt and zinc blende have a quasi-random arrangement of their own. Two cells' levels are lined up by the mean electrostatic potential at their N atoms. There is no vibrational, surface or interface energy.", "known_errors": ["The checks against measurements give mean differences, for r²SCAN+rVV10 unless another method is named. Our marks were set beforehand. A value's is in brackets, and changes between compositions or stresses have to be within 50% of their size, with 80% going the right way.", "The lattice constant a, against AlScN and GaScN films: 0.8% off on 13 values (mark 1%); the changes are 31% off; 9 of 9 go the right way. This met our marks.", "The ratio c/a, against AlScN, AlBN, GaScN and ZnMgO films: 0.9% off on 20 values (mark 1.5%); the changes are 33% off; 12 of 12 go the right way. This met our marks.", "The HSE06 gap, against AlScN, AlBN, AlYN and ZnMgO films: 12% off on 13 values (mark 10%); the changes are 39% off; 7 of 8 go the right way. This missed our marks.", "The dopant's share past which rock salt is lower than wurtzite, against where it first appears in films: 33% off on 4 values (mark 25%). This missed our marks. It's 49% against 35 to 40% in AlScN, 37% against 58% in ZnMgO, and 19% against 30% in AlCrN.", "Other dopants weren't checked, nor the effects of vacancies or strain.", "VASP's r²SCAN+rVV10 differs by 1% on 7 energies (of 339 meV per formula unit on average).", "In undoped crystals, on 33 energies (of 350 meV per formula unit on average), the differences from the RPA are 3% for r²SCAN+rVV10, 5% for r²SCAN, 9% for PBEsol, 6% for LDA and 4% for HSE06.", "A doped cell's stress-free phases are searched twice, the second time harder. So a lower form may remain.", "Another quasi-random arrangement of the dopants changed 36 energies between phases by 5% on average, and 27 meV per formula unit at most."], "energy_over_the_wurtzite_phase_meV_per_formula_unit": {"layered hexagonal (held flat)": {"r²SCAN+rVV10": 116.9, "r²SCAN": 127.6, "PBEsol": 80.1, "LDA": 71.7, "HSE06": 115.9, "methods_agree_on_the_sign": "yes"}, "rock salt": {"r²SCAN+rVV10": 165.2, "r²SCAN": 209.2, "PBEsol": 83.4, "LDA": 62.1, "HSE06": 169.2, "methods_agree_on_the_sign": "yes"}, "zinc blende": {"r²SCAN+rVV10": 100.3, "r²SCAN": 99.8, "PBEsol": 93.9, "LDA": 96.7, "HSE06": 104.9, "methods_agree_on_the_sign": "yes"}}, "lowest_of_these": {"r²SCAN+rVV10": "wurtzite", "r²SCAN": "wurtzite", "PBEsol": "wurtzite", "LDA": "wurtzite", "HSE06": "wurtzite"}, "changes": {"from": "AlN with Sc on 25% of the cation sites, stress-free", "the layered hexagonal (held flat) phase's energy over the wurtzite phase's, in meV per formula unit": {"r²SCAN+rVV10": 5.3, "r²SCAN": 5.3, "PBEsol": 5.3, "LDA": 5.3, "HSE06": 6.2, "methods_agree_on_the_sign": "yes"}, "the rock salt phase's energy over the wurtzite phase's, in meV per formula unit": {"r²SCAN+rVV10": 7.5, "r²SCAN": 6.8, "PBEsol": 8.9, "LDA": 8.7, "HSE06": 8.9, "methods_agree_on_the_sign": "yes"}, "the zinc blende phase's energy over the wurtzite phase's, in meV per formula unit": {"r²SCAN+rVV10": 0.5, "r²SCAN": 0.9, "PBEsol": 0.5, "LDA": 0.2, "HSE06": 1.2, "methods_agree_on_the_sign": "too close to tell"}, "the wurtzite phase's gap, in eV": {"r²SCAN+rVV10": -0.01, "r²SCAN": -0.02, "PBEsol": -0.02, "LDA": -0.02, "HSE06": -0.01, "methods_agree_on_the_sign": "too close to tell"}, "the wurtzite phase's last filled and first empty levels, in eV": {"HSE06": [0.0, 0.0]}}, "phases": {"wurtzite": {"search": "PET-MAD relaxed 91 starts, of which 91 kept this phase, and r²SCAN+rVV10 refined 8.", "r²SCAN+rVV10": {"a_A": 3.22, "c_A": 4.983, "c_over_a": 1.547, "mean_u": 0.3905, "least_and_most_buckling_of_a_column_A": [0.33, 0.72], "volume_per_cation_site_A3": 22.38, "by_element": {"Al": {"coordination": 4.0, "bond_A": 1.899, "bader_charge_e": 2.5}, "Sc": {"coordination": 4.0, "bond_A": 2.071, "bader_charge_e": 1.89}, "Be": {"coordination": 3.0, "bond_A": 1.703, "bader_charge_e": 1.73}, "N": {"coordination": 3.8, "bond_A": 1.923, "bader_charge_e": -2.34}, "O": {"coordination": 2.7, "bond_A": 1.853, "bader_charge_e": -1.66}}}, "r²SCAN": {"a_A": 3.223, "c_A": 4.996}, "PBEsol": {"a_A": 3.227, "c_A": 4.975}, "LDA": {"a_A": 3.203, "c_A": 4.926}, "gap_eV": {"r²SCAN+rVV10": 3.92, "r²SCAN": 3.95, "PBEsol": 3.41, "LDA": 3.38, "HSE06": 4.8}, "lowest_sites_found": [{"what": "O", "bonded_sites": ["Al", "Al", "Be", "Sc"], "nearest_dopant_A": 1.9}]}, "layered hexagonal (held flat)": {"r²SCAN+rVV10": {"a_A": 3.387, "c_A": 4.254, "c_over_a": 1.256, "mean_u": 0.5, "least_and_most_buckling_of_a_column_A": [0.0, 0.0], "volume_per_cation_site_A3": 21.13, "by_element": {"Al": {"coordination": 4.6, "bond_A": 1.963, "bader_charge_e": 2.52}, "Sc": {"coordination": 4.9, "bond_A": 2.103, "bader_charge_e": 1.88}, "Be": {"coordination": 2.2, "bond_A": 1.703, "bader_charge_e": 1.75}, "N": {"coordination": 4.5, "bond_A": 1.987, "bader_charge_e": -2.36}, "O": {"coordination": 4.0, "bond_A": 2.037, "bader_charge_e": -1.67}}}, "r²SCAN": {"a_A": 3.391, "c_A": 4.26}, "PBEsol": {"a_A": 3.394, "c_A": 4.244}, "LDA": {"a_A": 3.368, "c_A": 4.203}, "gap_eV": {"r²SCAN+rVV10": 2.25, "r²SCAN": 2.26, "PBEsol": 1.84, "LDA": 1.79, "HSE06": 3.11}, "last_filled_and_first_empty_levels'_shifts_from_the_wurtzite_phase_eV": {"HSE06": [1.31, -0.39]}}, "rock salt": {"search": "PET-MAD relaxed 91 starts, of which 91 kept this phase, and r²SCAN+rVV10 refined 18.", "r²SCAN+rVV10": {"a_A": 4.169, "volume_per_cation_site_A3": 18.12, "by_element": {"Al": {"coordination": 5.9, "bond_A": 2.053, "bader_charge_e": 2.53}, "Sc": {"coordination": 5.9, "bond_A": 2.149, "bader_charge_e": 1.9}, "Be": {"coordination": 3.0, "bond_A": 1.731, "bader_charge_e": 1.74}, "N": {"coordination": 5.7, "bond_A": 2.064, "bader_charge_e": -2.37}, "O": {"coordination": 5.0, "bond_A": 2.129, "bader_charge_e": -1.56}}}, "r²SCAN": {"a_A": 4.175}, "PBEsol": {"a_A": 4.17}, "LDA": {"a_A": 4.135}, "gap_eV": {"r²SCAN+rVV10": 2.26, "r²SCAN": 2.28, "PBEsol": 1.76, "LDA": 1.7, "HSE06": 3.09}, "last_filled_and_first_empty_levels'_shifts_from_the_wurtzite_phase_eV": {"HSE06": [1.06, -0.66]}, "lowest_sites_found": [{"what": "O", "bonded_sites": ["Al", "Al", "Be", "Sc", "Sc", "Sc"], "nearest_dopant_A": 2.1}]}, "zinc blende": {"search": "PET-MAD relaxed 91 starts, of which 91 kept this phase, and r²SCAN+rVV10 refined 10.", "r²SCAN+rVV10": {"a_A": 4.483, "volume_per_cation_site_A3": 22.53, "by_element": {"Al": {"coordination": 4.0, "bond_A": 1.904, "bader_charge_e": 2.49}, "Sc": {"coordination": 4.0, "bond_A": 2.064, "bader_charge_e": 1.87}, "Be": {"coordination": 3.0, "bond_A": 1.719, "bader_charge_e": 1.73}, "N": {"coordination": 3.8, "bond_A": 1.927, "bader_charge_e": -2.33}, "O": {"coordination": 2.7, "bond_A": 1.861, "bader_charge_e": -1.66}}}, "r²SCAN": {"a_A": 4.49}, "PBEsol": {"a_A": 4.487}, "LDA": {"a_A": 4.451}, "gap_eV": {"r²SCAN+rVV10": 3.3, "r²SCAN": 3.33, "PBEsol": 2.8, "LDA": 2.8, "HSE06": 4.08}, "last_filled_and_first_empty_levels'_shifts_from_the_wurtzite_phase_eV": {"HSE06": [-0.12, -0.84]}, "lowest_sites_found": [{"what": "O", "bonded_sites": ["Al", "Al", "Be", "Sc"], "nearest_dopant_A": 1.9}]}}, "r²SCAN+rVV10_structure_of_the_wurtzite_phase": {"cell_A": [[9.661, 0.0, 0.0], [0.0, 11.155, 0.0], [0.0, 0.0, 9.967]], "fractional_positions": {"Al": "0.9987 0.0030 0.0007; 0.1616 0.2496 0.0005; 0.9987 0.1625 0.2512; 0.1658 0.4065 0.2462; 0.9931 0.0017 0.5033; 0.1523 0.2537 0.4997; 0.9942 0.1682 0.7514; 0.1575 0.4155 0.7505; 0.0013 0.4945 0.9927; 0.1561 0.9193 0.2579; 0.9942 0.5025 0.5001; 0.1543 0.7522 0.5029; 0.9906 0.6638 0.7488; 0.1579 0.9179 0.7480; 0.3307 0.1708 0.2613; 0.5046 0.4090 0.2572; 0.5092 0.2479 0.4989; 0.3333 0.4953 0.0059; 0.5024 0.7470 0.9994; 0.5076 0.9193 0.2583; 0.5102 0.7502 0.5058; 0.5049 0.9120 0.7466; 0.8365 0.2473 0.9998; 0.6699 0.1605 0.2574; 0.6746 0.9974 0.5053; 0.8341 0.2498 0.5029; 0.6758 0.1640 0.7469; 0.8377 0.4160 0.7514; 0.6673 0.5010 0.9973; 0.8400 0.7468 0.0047; 0.8376 0.9188 0.2540; 0.6766 0.5021 0.5050; 0.8342 0.7502 0.5014; 0.6773 0.6702 0.7549; 0.8402 0.9138 0.7496", "Sc": "0.1519 0.7491 0.9990; 0.3308 0.9982 0.0046; 0.5032 0.2527 0.0003; 0.3326 0.9943 0.4844; 0.3274 0.1646 0.7341; 0.5047 0.4182 0.7383; 0.3280 0.6719 0.2448; 0.3265 0.4962 0.4844; 0.3307 0.6690 0.7426; 0.6737 0.9940 0.9921; 0.8385 0.4133 0.2425; 0.6723 0.6697 0.2429", "Be": "0.9987 0.7085 0.2718", "N": "0.9991 0.0028 0.1925; 0.1641 0.2440 0.1935; 0.9952 0.1643 0.4419; 0.1421 0.4114 0.4318; 0.9970 0.0053 0.6930; 0.1454 0.2569 0.6883; 0.9988 0.1676 0.9431; 0.1666 0.4146 0.9435; 0.1482 0.7589 0.2056; 0.9957 0.6660 0.4392; 0.1452 0.9130 0.4458; 0.9981 0.5007 0.6927; 0.1458 0.7551 0.6968; 0.9834 0.6517 0.9371; 0.1544 0.9243 0.9371; 0.3321 0.0015 0.2258; 0.5020 0.2433 0.2118; 0.3289 0.1839 0.4550; 0.5184 0.4128 0.4507; 0.3325 0.9815 0.6955; 0.5155 0.2401 0.6888; 0.3226 0.1729 0.9430; 0.5003 0.4290 0.9451; 0.3337 0.4825 0.2041; 0.5003 0.7657 0.1873; 0.3323 0.6833 0.4603; 0.5204 0.9100 0.4466; 0.3167 0.4920 0.6889; 0.5182 0.7503 0.6947; 0.3381 0.6595 0.9612; 0.4990 0.9038 0.9346; 0.6699 0.9990 0.2023; 0.8328 0.2354 0.1907; 0.6723 0.1621 0.4481; 0.8338 0.4151 0.4501; 0.6731 0.9974 0.6994; 0.8342 0.2517 0.6934; 0.6801 0.1704 0.9349; 0.8344 0.4133 0.9485; 0.6567 0.4913 0.1864; 0.8529 0.7578 0.1947; 0.6704 0.6646 0.4506; 0.8348 0.9156 0.4460; 0.6857 0.5092 0.6958; 0.8351 0.7522 0.6921; 0.6717 0.6676 0.9516; 0.8514 0.9059 0.9392", "O": "0.0190 0.4842 0.1739"}}, "run_times": ["one phase's search with PET-MAD, and its r²SCAN+rVV10 relaxations in our DFT code, 6 runs (96 atoms): 239 to 959 s each on 8 vCPUs (AMD EPYC, AMD EPYC 9755, Intel Xeon).", "one route's r²SCAN+rVV10 relaxations and elastic bands in our DFT code, with starts and steps from PET-MAD (96 atoms): 763 s on 8 vCPUs (AMD EPYC 9755).", "r²SCAN+rVV10 single points in our DFT code, with a search for lower electronic states and Bader charges (96 atoms): 636 s on 8 vCPUs (AMD EPYC 9755).", "the phases, bands and saddle relaxed again in r²SCAN, in our DFT code, with steps from PET-MAD (96 atoms): 707 s on 8 vCPUs (AMD EPYC 9755).", "r²SCAN single points in our DFT code, with a search for lower electronic states (96 atoms): 311 s on 8 vCPUs (AMD EPYC 9755).", "the phases, bands and saddle relaxed again in PBEsol, in our DFT code, with steps from PET-MAD (96 atoms): 386 s on 8 vCPUs (AMD EPYC 9755).", "PBEsol single points in our DFT code, with a search for lower electronic states (96 atoms): 85 s on 8 vCPUs (AMD EPYC 9755).", "the phases, bands and saddle relaxed again in LDA, in our DFT code, with steps from PET-MAD (96 atoms): 499 s on 8 vCPUs (AMD EPYC 9755).", "LDA single points in our DFT code, with a search for lower electronic states (96 atoms): 70 s on 8 vCPUs (AMD EPYC 9755).", "HSE06 single points in our DFT code, with a search for lower electronic states (96 atoms): 36 s on one H100."]}